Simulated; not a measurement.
{"formula": "Al2O3", "space_group": "R-3c", "property": "relaxed structure and ground state", "method": {"name": "vdW-DF-cx", "program": "VASP 6.6.1", "in_general": "The crystal is relaxed with density functional theory in VASP, a plane-wave PAW code, using vdW-DF-cx, a nonlocal van der Waals functional, with spin. DFT starts from a learned potential's guess (PET-MAD or PET-OMat) where that lies near the starting structure, and from the starting structure too where the guess goes far. A few collinear magnetic orders are tried wherever a moment survives, and the relaxation keeps the starting symmetry unless such an order lowers it. All this is at 0 K, for perfectly ordered crystals, without zero-point energy, spin–orbit coupling or a Hubbard U. VASP gives the energies, forces and stresses, and our own optimiser moves the atoms and the cell, with the stress corrected for the finite cutoff."}, "structure": {"cell": {"a": 4.786, "c": 13.041}, "sites": [["Al", "12c", 0, 0, 0.1478], ["O", "18e", 0.306, 0, 0.25]], "relaxed_in": "vdW-DF-cx", "starting_structure": "a measured one from the Crystallography Open Database", "before_relaxation": {"space_group": "R-3c", "cell": {"a": 4.758, "c": 12.99}, "sites": [["Al", "12c", 0, 0, 0.1477], ["O", "18e", 0.3062, 0, 0.25]]}}, "values": {"volume_Å3_per_atom": 8.62, "density_g_per_cm3": 3.93, "formation_energy_eV_per_atom": -3.179, "band_gap_eV": 6.13, "least_direct_gap_eV": 6.13, "magnetic_order": "none"}, "measured": ["Measured at 298 K: a = 4.758 Å and c = 12.990 Å (Schreyer et al., Journal of Applied Crystallography, 2014; COD 2300448). The relaxed volume is 1.6% larger. In the measured cell, the relaxed fractional coordinates put every atom within 0.01 Å of its measured place."], "notes_on_the_results": {"notes": ["Relaxed Al₂O₃: space group R-3c, 10 atoms in the primitive cell, 8.62 Å³ per atom, 3.93 g/cm³", "Neighbours: Al has 6 O (3 at 1.87 and 3 at 1.98 Å) [AlO₆ octahedron, angles 80 to 101°]. O has 4 Al (2 at 1.87 and 2 at 1.98 Å). The shortest Al–Al distance is 2.66 Å.", "Formation energy: −3.179 eV per atom, from fcc Al (space group Fm-3m) and O₂ molecules.", "Magnetism: no moments survive from a start with parallel spins.", "Band gap (vdW-DF-cx): 6.13 eV, direct, at Γ."]}, "run_times": {"this_calculation": ["VASP, vdW-DF-cx single point, 2 runs (10 atoms): 18 s (4×4×4 k-mesh, spin-polarised, light settings) and 39 s (245 k-points) on 16 vCPUs (AMD EPYC).", "The learned potential PET-OMat, finite-difference Hessian to precondition DFT's relaxation (10 atoms): 10 s on 4 vCPUs (AMD EPYC).", "VASP, vdW-DF-cx relaxation (10 atoms, 4×4×4 k-mesh, 3 steps): 42 s on 16 vCPUs (AMD EPYC).", "VASP, vdW-DF-cx single point with band energies (10 atoms, 100 k-points, bands at 104 k-points): 35 s on 16 vCPUs (AMD EPYC).", "Together these used 36 vCPU-minutes."]}}